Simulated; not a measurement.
{"formula": "BiB2O4F", "space_group": "P3_2", "property": "point defect", "of": {"defect": "F on O's site", "site": ["O", "3a", 0.149, 0.5914, 0.3149]}, "method": {"name": "DD-RSH-CAM supercell at one k-point, with the atoms held where r²SCAN left them after a search in PBEsol, and corrected for its size", "program": "VASP 6.6.1, with our DFT code for the band gap and the permittivities, and pydefect 0.10.1 for the correction", "known_error": "This sort of defect wasn't checked systematically, but donors' levels deeper than 0.1 eV were 0.4 eV from measured ones on average, and anion vacancies' 0.2 eV."}, "notes": ["A charge more negative than −1 would be unusual for this defect, and isn't counted. Its last electrons may be trapped on the host's atoms beside it.", "Only the nearest neighbours are listed, so longer bonds may be left out.", "In our tests on nine oxides of Zn, Cd or main-group metals, DD-RSH-CAM's gap was always wider than the measured one, by 0.7 eV on average. So this gap may be too wide, and levels may lie nearer one edge or both than is given.", "The remaining notes are on the crystal's structure and ground state.", "With spin–orbit coupling a gap in r²SCAN is usually too narrow, so it needn't be nearer the real one than the gap without."], "caution": "Some of these results are doubtful; see the notes after them.", "values": {"host_band_gap_eV": 7.4, "stable_charges": [1, -1], "further_charges_may_be_stable": true, "transition_levels": [{"charges": "+1/-1", "above_valence_band_eV": 5.09, "below_conduction_band_eV": 2.31}]}, "structure": {"cell": {"a": 6.722, "c": 6.47}, "sites": [["Bi", "3a", 0.0393, 0.4331, 0], ["B", "3a", 0.017, 0.3965, 0.4506], ["B", "3a", 0.0237, 0.9035, 0.0018], ["O", "3a", 0.0375, 0.0946, 0.886], ["O", "3a", 0.149, 0.5914, 0.3149], ["O", "3a", 0.1529, 0.3528, 0.6007], ["O", "3a", 0.3108, 0.1089, 0.6404], ["F", "3a", 0.5763, 0.1445, 0.9025]], "relaxed_in": "r²SCAN", "starting_structure": "a measured one from the Crystallography Open Database"}, "ground_state": {"method": "r²SCAN", "program": "our DFT code", "energy_above_hull_meV_per_atom": 0, "magnetic_order": "none"}, "notes_on_the_results": {"notes": ["Charges from +1 to −3 were calculated, in a supercell of 72 atoms whose images lie 9.3 Å apart. There, at one mean-value k-point, away from Γ, VASP relaxed 20 defect structures with PBEsol, and then, with r²SCAN, the best at each charge that the defect held. A relaxation stops, often at its first step in the second functional, once it is predicted to gain under 4 meV more in the first or 8 meV in the second, and that gain is counted. One that runs out of steps may have up to 50 meV left. The size correction (after Kumagai and Oba) uses a static permittivity of 12.3 to 14.9 by axis. Of three sites it is on the one that is lowest at a charge of +1, by 0.40 and 0.62 eV in PBEsol. Its other charges were started only there, and on another site its levels may differ. Of the four sites that O has, only three were calculated.", "VASP then ran DD-RSH-CAM on five of the defect's structures and on the perfect cell, with the atoms held. Those are the states that were stable in r²SCAN or might become so, and the hybrid hasn't tested any other charge. The valence-band top is the perfect cell's highest level, moved by r²SCAN's step from its k-point to the true top, and the gap of 7.4 eV is DD-RSH-CAM's by our DFT code. These values leave out spin–orbit coupling, which narrows the ground state's gap by 0.91 eV. DD-RSH-CAM's share of exact exchange falls from 100% at short range to 28% at long range, which is the inverse of the crystal's electronic permittivity, and is half way between at 0.3 Å.", "The study in r²SCAN has these doubts. At a charge of −3, but for the move of the conduction-band bottom to HSE06's, electrons are bound hardly more deeply than in the perfect crystal, if at all, and may lie on the host. So that charge isn't counted. Whether a charge more negative than −1 is stable isn't known, since that turns on an energy that this method can't give. The hybrid ran only on its structures, so a level beside a charge of −3 isn't settled here either.", "As the Fermi level rises through the gap, the defect's charge seems to go from +1 to −1, then −3. (+1/−1) lies 5.09 eV above the valence-band top and 2.31 eV below the conduction-band bottom. It takes more than one electron at once (negative U), and there the charge 0 lies 0.52 eV higher. (−1/−3) isn't settled, and came out 6.21 eV above the valence-band top and 1.19 eV below the conduction-band bottom. It takes more than one electron at once (negative U), and there the charge −2 lies 0.22 eV higher.", "Counting from the valence-band top, the study from r²SCAN's energies, in HSE06's gap of 6.0 eV, has (+1/−1) at 4.29 eV; (−1/−3) at 5.31 eV. That puts (+1/−1) 1.66 eV and (−1/−3) 0.64 eV below HSE06's conduction-band bottom. Not all of that study's levels are settled.", "At a charge of +1, it has 1 B at 1.51 Å, where O had 1 B at 1.45 Å and 2 Bi at 2.19 to 2.25 Å (of which 2 Bi are now 2.45 to 2.56 Å away). At a charge of −1, it has 1 B at 1.43 Å, where O had 1 B at 1.45 Å and 2 Bi at 2.19 to 2.25 Å (of which 2 Bi are now 2.64 to 3.02 Å away), and lies 1.4 Å off the site, and one F atom has moved 1.0 Å away from the defect's site. At a charge of −3, it has 1 B at 1.49 Å, where O had 1 B at 1.45 Å and 2 Bi at 2.19 to 2.25 Å (of which 2 Bi are now 2.69 to 2.96 Å away), and lies 1.4 Å off the site, and one F atom has moved 1.2 Å towards the defect's site.", "At a charge of −1, DD-RSH-CAM leaves a force of 1.1 eV/Å, net of any in the perfect cell, on an atom, so that state might gain up to some tenths of an eV by relaxing.", "At a charge of −3 at least one starting structure didn't settle, or rearranged the whole cell, and is left out.", "The remaining notes are on the crystal's structure and ground state.", "Without spin–orbit coupling, a wide gap in r²SCAN of an oxide of Bi is typically within about 10% of the measured edge of absorption."]}, "run_times": {"this_property": ["Our DFT code, r²SCAN DFPT permittivity and Born charges with their ground state (24 atoms, 4×4×4 k-mesh, further k-points of its own for the field's response): 11 s on 16 vCPUs (AMD EPYC).", "Our DFT code, RPA@r²SCAN dielectric matrix at one q-point with its ground state (24 atoms, 3 k-points, 1,056 empty bands, 150 eV screening cutoff): 36 s on 16 vCPUs (AMD EPYC).", "Our DFT code, DD-RSH-CAM single point (24 atoms, 3×3×3 k-mesh): 43 s on 16 vCPUs (AMD EPYC).", "Our DFT code, DD-RSH-CAM's screened stand-in single point with band energies (24 atoms, 3×3×3 k-mesh, bands at 4 k-points): 90 s on 16 vCPUs (AMD EPYC).", "Our DFT code, r²SCAN single point (24 atoms, 4×4×4 k-mesh): 18 s on 4 vCPUs (AMD EPYC).", "Our DFT code, HSE06 single point with band energies (24 atoms, 3×3×3 k-mesh, bands at 4 k-points): 93 s on 16 vCPUs (AMD EPYC).", "Our DFT code, r²SCAN single point with band energies (24 atoms, 96 k-points, bands at 4 k-points): 23 s on 4 vCPUs (AMD EPYC).", "Our DFT code, r²SCAN DFPT Γ-point phonons, permittivity and Born charges with their ground state (24 atoms, 4×4×4 k-mesh, further k-points of its own for the field's response): 48 s on 16 vCPUs (AMD EPYC).", "pydefect, finite-size charge corrections, 27 runs: 2 to 3 s each on 4 vCPUs, summing to 63 s.", "Its runs, timed or not, include those on the perfect crystal, and the semilocal search for the defect's structures."]}}